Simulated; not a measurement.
{"material": "Tl on AlGaSb₂(110)", "family": "semiconductors under one contact", "design": {"semiconductor": "AlGaSb2", "face": "(110)", "contact": "Tl"}, "name": "Tl on AlGaSb₂(110)", "semiconductor": "AlGaSb2", "semiconductor_face": "(110)", "contact": "Tl", "contact_structure": "hcp", "contact_space_group": "P6_3/mmc", "spin": "none, so any magnetic order is left out", "terminating_element": null, "segregated_element": null, "method": "Periodic cells of alternating semiconductor and contact, each with two interfaces and its own orientation of the contact, which takes the strain. The learned potential PET-MAD chose each cell's endings and arrangement. Our DFT code then relaxed all but the semiconductor's middle in r²SCAN (PAW, 480 eV). A barrier joins r²SCAN's Fermi level to the bulk's HSE06 band edges through the electrostatic potential in that middle, with spin–orbit coupling in the valence edge. It and the interface energy are means of the cell's two interfaces. The interface energy is against the bulk semiconductor and the strained contact, whose strain energy is the learned potential's, at the chemical potentials given, which are in the middle of any range that is left free, and against the pure element for any added atoms. That with no reservoir has each cell at the potentials that favour it least, of those that the two crystals allow with the difference between the two mixed elements held as given. A relaxation has settled once its forces are under 0.12 eV/Å and the next step promises under 0.03 eV, or once they are under 0.35 eV/Å and two steps have gained under 0.03 eV.", "check_against_measurements": {"summary": "The calculated electron barriers were compared with 84 published values, for cleanly laid metals and a few silicides on 16 semiconductors, and their difference between two semiconductors under one contact was 0.42 eV off (root mean square), or 0.38 eV without two partly finished cases. Diamond, SiC, GaN and ZnO were then set aside, as their barriers had been 0.6 to 1.2 eV off in separate checks of changing the contact, and on the other eleven it was 0.30 eV off, against 0.58 eV for predicting none, with barriers that were 0.16 eV too low on average, and nearly 0.4 eV on ZnS, ZnTe and CdTe. The difference between two contacts on one III–V crystal was worse than predicting none, and so was that between two nitrides or other such compounds on Si or Ge. On Ge, counting a later comparison, six of the seven contacts that were calculated under 0.35 eV measure 0.49 to 0.60. The ordered alloys, InAs, GaSb, AlSb, AlP, BP, BAs, BeTe, CdSe, the polar faces of CdS, compound contacts on any of these but Si and Ge, hole barriers, interface energies and the effect of changing the face are unchecked.", "properties": {"electron barrier": {"bar": "missed, with an error in a change of 0.42 eV, against a bar of 0.40 and 1.50 for predicting no change, once two partly finished cases are counted", "least_change_taken_as_resolved": "0.45 eV"}}, "failed": {"a barrier's change between two contacts on one III–V crystal": "an error in a change of 0.22 eV, against a bar of 0.40 and 0.17 for predicting no change", "a barrier's change between two nitrides or other such compounds on Si or Ge": "an error in a change of 0.36 eV, against a bar of 0.40 and 0.26 for predicting no change"}}, "notes": ["every interface is clean and at 0 K; the search lets the outer 3 to 4 Å of each crystal mix, which for a reactive metal can take up most or all of the contact, as that may be only 11 Å thick", "the search is short and can miss the lowest arrangement, and the barriers have no image lowering or band bending", "the k-mesh is shifted to leave out the zone's centre, so states at a band's very edge aren't sampled; a negative barrier means that the Fermi level lies in the band, and its size is rough", "VASP supplied the band edges' small steps from the k-mesh to the true extrema, and the spin–orbit shift", "the two mixed elements' chemical potentials differ as the energies of formation of AlSb and GaSb do, or as nearly as the contact allows", "AlGaSb₂ is an ordered crystal, which stands for the alloy with equal parts", "a parent compound's calculated gap is 0.2 to 0.4 eV too narrow, so this crystal's is probably narrower than the real alloy's"], "caution": "Some of these results are doubtful; see the notes after them.", "electron_barrier_eV": 0.59, "hole_barrier_eV": 0.26, "hse06_band_gap_eV": 0.85, "interface_energy_J_per_m2": 0.52, "interface_energy_with_no_reservoir_J_per_m2": 0.55, "values_are": "means over the cells", "cells_without_a_result": 0, "barrier_standard_error_eV": 0.08, "barrier_standard_error_is": "from the 0.14 eV by which such a contact's cells usually scatter", "chemical_potentials_against_the_elements_eV": {"Al": -0.3, "Ga": -0.23, "Sb": -0.23, "Tl": 0.0}, "cells": [{"contact_face": "(10-11)", "contact_strains_percent": [-1.4, -3.2], "area_angstrom2": 107.2, "formula": "Al24Ga27Sb52Tl50", "electron_barrier_eV": 0.57, "hole_barrier_eV": 0.28, "interface_energy_J_per_m2": 0.48, "k_mesh": [4, 4, 1], "largest_force_eV_per_angstrom": 0.03, "relaxation_settled": true, "thickest_mixed_layer_angstrom": 0.0, "contact_atoms": 50, "contact_atoms_over_3.6_angstrom_from_the_semiconductors": 32, "structure_from_the_learned_potential": {"lattice_angstrom": [[8.716, 6.152, 0.0], [-8.716, 6.152, 0.0], [-0.93, -5.372, 42.393]], "species": ["Tl", "Tl", "Tl", "Tl", "Tl", "Tl", "Tl", "Tl", "Tl", "Tl", "Tl", "Tl", "Tl", "Tl", "Tl", "Sb", "Sb", "Sb", "Sb", "Ga", "Ga", "Ga", "Ga", "Al", "Al", "Al", "Al", "Sb", "Sb", "Sb", "Sb", "Sb", "Sb", "Sb", "Sb", "Ga", "Ga", "Ga", "Ga", "Sb", "Al", "Sb", "Al", "Sb", "Al", "Sb", "Al", "Ga", "Sb", "Ga", "Sb", "Ga", "Sb", "Ga", "Sb", "Sb", "Al", "Sb", "Al", "Sb", "Al", "Sb", "Al", "Ga", "Sb", "Ga", "Sb", "Ga", "Sb", "Ga", "Sb", "Sb", "Al", "Sb", "Al", "Sb", "Al", "Sb", "Al", "Ga", "Sb", "Ga", "Sb", "Ga", "Sb", "Ga", "Sb", "Sb", "Sb", "Sb", "Al", "Al", "Al", "Al", "Sb", "Ga", "Ga", "Ga", "Sb", "Sb", "Sb", "Sb", "Ga", "Sb", "Sb", "Sb", "Al", "Al", "Al", "Al", "Sb", "Ga", "Ga", "Ga", "Sb", "Sb", "Sb", "Sb", "Tl", "Tl", "Tl", "Tl", "Tl", "Tl", "Tl", "Tl", "Tl", "Tl", "Tl", "Tl", "Tl", "Tl", "Tl", "Tl", "Tl", "Tl", "Tl", "Tl", "Tl", "Tl", "Tl", "Tl", "Tl", "Tl", "Tl", "Tl", "Tl", "Tl", "Tl", "Tl", "Tl", "Tl", "Tl"], "cartesian_positions_angstrom": [[-2.621, 3.81, -16.675], [2.63, 9.956, -16.708], [0.957, 3.763, -16.618], [-0.859, 9.914, -16.654], [4.428, 3.739, -16.531], [-0.78, 1.144, -15.301], [0.849, 7.294, -15.285], [4.389, 7.336, -15.119], [-6.026, 7.162, -15.384], [-2.614, 7.169, -15.367], [-0.909, 4.38, -13.908], [0.991, 10.532, -13.892], [-4.325, 4.276, -13.833], [2.532, 4.449, -13.702], [6.264, 4.458, -13.688], [2.186, 7.873, -12.17], [-2.166, 1.733, -12.176], [2.179, 1.627, -12.118], [-2.158, 7.78, -12.108], [4.372, 6.217, -12.052], [0.046, 6.234, -11.916], [-0.035, 0.087, -11.922], [-4.349, 6.271, -11.831], [2.205, 3.076, -9.844], [-2.192, 9.233, -9.838], [-2.158, 3.078, -9.842], [2.169, 9.232, -9.841], [4.365, 4.659, -9.838], [0.026, 4.625, -9.788], [-0.013, 10.782, -9.791], [-4.352, 4.607, -9.759], [-2.177, 7.707, -7.642], [2.187, 1.555, -7.644], [2.182, 7.704, -7.646], [6.543, 7.703, -7.646], [4.361, 6.159, -7.626], [0.004, 12.319, -7.61], [0.004, 6.166, -7.611], [-4.355, 6.17, -7.598], [-4.358, 4.62, -5.448], [2.179, 9.228, -5.448], [0.0, 10.772, -5.448], [-2.179, 9.228, -5.448], [0.0, 4.62, -5.448], [-2.179, 3.076, -5.448], [4.358, 4.62, -5.448], [2.179, 3.076, -5.448], [-4.358, 6.152, -3.269], [2.179, 7.684, -3.269], [8.716, 6.152, -3.269], [-2.179, 7.684, -3.269], [0.0, 6.152, -3.269], [6.537, 7.684, -3.269], [4.358, 6.152, -3.269], [-6.537, 7.684, -3.269], [-4.358, 4.62, -1.09], [2.179, 9.228, -1.09], [0.0, 10.772, -1.09], [-2.179, 9.228, -1.09], [0.0, 4.62, -1.09], [-2.179, 3.076, -1.09], [4.358, 4.62, -1.09], [2.179, 3.076, -1.09], [-4.358, 6.152, 1.09], [2.179, 7.684, 1.09], [8.716, 6.152, 1.09], [-2.179, 7.684, 1.09], [0.0, 6.152, 1.09], [6.537, 7.684, 1.09], [4.358, 6.152, 1.09], [-6.537, 7.684, 1.09], [-4.358, 4.62, 3.269], [2.179, 9.228, 3.269], [0.0, 10.772, 3.269], [-2.179, 9.228, 3.269], [0.0, 4.62, 3.269], [-2.179, 3.076, 3.269], [4.358, 4.62, 3.269], [2.179, 3.076, 3.269], [-4.358, 6.152, 5.448], [2.179, 7.684, 5.448], [8.716, 6.152, 5.448], [-2.179, 7.684, 5.448], [0.0, 6.152, 5.448], [6.537, 7.684, 5.448], [4.358, 6.152, 5.448], [-6.537, 7.684, 5.448], [-0.003, 10.751, 7.597], [4.356, 4.602, 7.606], [-4.363, 4.602, 7.607], [2.16, 3.078, 7.627], [-2.17, 3.077, 7.627], [-2.182, 9.215, 7.634], [2.173, 9.214, 7.635], [-0.004, 4.632, 7.658], [-0.005, 0.006, 9.741], [4.353, 6.167, 9.752], [-4.367, 6.165, 9.754], [-2.18, 7.676, 9.821], [2.168, 7.678, 9.824], [-6.55, 7.698, 9.813], [6.54, 7.697, 9.814], [-0.006, 6.108, 9.905], [-0.007, 10.702, 11.875], [4.314, 4.606, 11.906], [-4.328, 4.605, 11.91], [-2.219, 9.203, 12.012], [2.204, 9.202, 12.018], [2.057, 3.119, 11.985], [-2.074, 3.114, 11.988], [-0.009, 4.774, 12.221], [-4.424, 6.375, 13.883], [4.408, 6.373, 13.884], [-0.007, 0.008, 13.944], [-2.095, 1.617, 14.256], [2.083, 1.619, 14.253], [-2.298, 7.906, 14.359], [2.29, 7.906, 14.365], [1.641, 4.886, 15.293], [-1.702, 4.873, 15.303], [5.171, 4.306, 15.731], [-5.184, 4.313, 15.746], [0.007, 10.454, 16.04], [-0.004, 1.821, 17.084], [5.197, 8.04, 17.282], [-5.202, 8.032, 17.264], [-1.687, 8.005, 17.534], [1.688, 8.012, 17.552], [-0.025, 5.092, 18.446], [-6.901, 5.387, 18.6], [6.928, 5.38, 18.577], [3.47, 5.261, 18.51], [-3.486, 5.278, 18.556], [-1.768, 2.713, 20.162], [3.466, 8.964, 20.297], [1.742, 2.707, 20.114], [-3.469, 8.954, 20.24], [-0.002, 9.046, 20.377], [-1.762, 6.196, 21.344], [-5.218, 6.249, 21.43], [1.69, 6.172, 21.277], [5.223, 6.189, 21.33], [0.027, 0.084, 21.408], [-0.015, 3.602, 22.925], [-3.464, 3.682, 23.006], [3.425, 3.625, 22.925], [-1.794, 9.805, 23.071], [1.771, 9.865, 23.088], [-0.028, 7.072, 24.108], [-3.522, 7.118, 24.291], [3.464, 7.092, 24.046], [-1.749, 0.912, 24.162], [1.756, 0.968, 24.323]]}, "structure_relaxed_in_r2scan": {"lattice_angstrom": [[8.716, 6.152, 0.0], [-8.716, 6.152, 0.0], [-0.93, -4.537, 42.244]], "species": ["Tl", "Tl", "Tl", "Tl", "Tl", "Tl", "Tl", "Tl", "Tl", "Tl", "Tl", "Tl", "Tl", "Tl", "Tl", "Sb", "Sb", "Sb", "Sb", "Ga", "Ga", "Ga", "Ga", "Al", "Al", "Al", "Al", "Sb", "Sb", "Sb", "Sb", "Sb", "Sb", "Sb", "Sb", "Ga", "Ga", "Ga", "Ga", "Sb", "Al", "Sb", "Al", "Sb", "Al", "Sb", "Al", "Ga", "Sb", "Ga", "Sb", "Ga", "Sb", "Ga", "Sb", "Sb", "Al", "Sb", "Al", "Sb", "Al", "Sb", "Al", "Ga", "Sb", "Ga", "Sb", "Ga", "Sb", "Ga", "Sb", "Sb", "Al", "Sb", "Al", "Sb", "Al", "Sb", "Al", "Ga", "Sb", "Ga", "Sb", "Ga", "Sb", "Ga", "Sb", "Sb", "Sb", "Sb", "Al", "Al", "Al", "Al", "Sb", "Ga", "Ga", "Ga", "Sb", "Sb", "Sb", "Sb", "Ga", "Sb", "Sb", "Sb", "Al", "Al", "Al", "Al", "Sb", "Ga", "Ga", "Ga", "Sb", "Sb", "Sb", "Sb", "Tl", "Tl", "Tl", "Tl", "Tl", "Tl", "Tl", "Tl", "Tl", "Tl", "Tl", "Tl", "Tl", "Tl", "Tl", "Tl", "Tl", "Tl", "Tl", "Tl", "Tl", "Tl", "Tl", "Tl", "Tl", "Tl", "Tl", "Tl", "Tl", "Tl", "Tl", "Tl", "Tl", "Tl", "Tl"], "cartesian_positions_angstrom": [[-2.61, 3.763, -16.561], [2.655, 9.866, -16.556], [0.923, 3.683, -16.562], [-0.832, 9.882, -16.482], [4.462, 3.805, -16.447], [-0.859, 1.007, -15.504], [0.915, 7.128, -15.488], [4.396, 7.155, -15.447], [-5.982, 7.176, -15.475], [-2.517, 7.181, -15.453], [-0.873, 4.398, -13.881], [1.063, 10.626, -13.847], [-4.284, 4.296, -13.834], [2.554, 4.511, -13.688], [6.299, 4.536, -13.569], [2.173, 7.9, -12.207], [-2.189, 1.775, -12.211], [2.157, 1.656, -12.143], [-2.188, 7.786, -12.126], [4.36, 6.274, -11.974], [0.038, 6.283, -11.889], [-0.064, 0.13, -11.891], [-4.382, 6.296, -11.804], [2.184, 3.073, -9.842], [-2.201, 9.222, -9.836], [-2.173, 3.076, -9.843], [2.162, 9.223, -9.848], [4.35, 4.658, -9.807], [0.009, 4.635, -9.782], [-0.022, 10.786, -9.782], [-4.366, 4.613, -9.749], [-2.184, 7.695, -7.639], [2.176, 1.545, -7.642], [2.173, 7.698, -7.646], [6.536, 7.697, -7.646], [4.354, 6.167, -7.614], [-0.004, 12.319, -7.607], [-0.001, 6.168, -7.608], [-4.363, 6.171, -7.597], [-4.358, 4.62, -5.448], [2.179, 9.228, -5.448], [0.0, 10.772, -5.448], [-2.179, 9.228, -5.448], [0.0, 4.62, -5.448], [-2.179, 3.076, -5.448], [4.358, 4.62, -5.448], [2.179, 3.076, -5.448], [-4.358, 6.152, -3.269], [2.179, 7.684, -3.269], [8.716, 6.152, -3.269], [-2.179, 7.684, -3.269], [0.0, 6.152, -3.269], [6.537, 7.684, -3.269], [4.358, 6.152, -3.269], [-6.537, 7.684, -3.269], [-4.358, 4.62, -1.09], [2.179, 9.228, -1.09], [0.0, 10.772, -1.09], [-2.179, 9.228, -1.09], [0.0, 4.62, -1.09], [-2.179, 3.076, -1.09], [4.358, 4.62, -1.09], [2.179, 3.076, -1.09], [-4.358, 6.152, 1.09], [2.179, 7.684, 1.09], [8.716, 6.152, 1.09], [-2.179, 7.684, 1.09], [0.0, 6.152, 1.09], [6.537, 7.684, 1.09], [4.358, 6.152, 1.09], [-6.537, 7.684, 1.09], [-4.358, 4.62, 3.269], [2.179, 9.228, 3.269], [0.0, 10.772, 3.269], [-2.179, 9.228, 3.269], [0.0, 4.62, 3.269], [-2.179, 3.076, 3.269], [4.358, 4.62, 3.269], [2.179, 3.076, 3.269], [-4.358, 6.152, 5.448], [2.179, 7.684, 5.448], [8.716, 6.152, 5.448], [-2.179, 7.684, 5.448], [0.0, 6.152, 5.448], [6.537, 7.684, 5.448], [4.358, 6.152, 5.448], [-6.537, 7.684, 5.448], [0.005, 10.756, 7.605], [4.366, 4.598, 7.603], [-4.355, 4.596, 7.601], [2.174, 3.067, 7.638], [-2.162, 3.067, 7.638], [-2.169, 9.207, 7.643], [2.178, 9.208, 7.644], [0.006, 4.623, 7.648], [0.011, -0.014, 9.767], [4.367, 6.149, 9.754], [-4.35, 6.145, 9.752], [-2.156, 7.642, 9.819], [2.176, 7.645, 9.823], [-6.531, 7.669, 9.824], [6.551, 7.67, 9.824], [0.011, 6.073, 9.9], [0.016, 10.699, 11.899], [4.343, 4.57, 11.896], [-4.319, 4.562, 11.898], [-2.186, 9.18, 12.0], [2.207, 9.168, 12.017], [2.089, 3.076, 12.005], [-2.061, 3.071, 12.008], [0.01, 4.73, 12.212], [-4.385, 6.416, 13.794], [4.446, 6.349, 13.869], [0.028, -0.042, 14.031], [-2.068, 1.582, 14.299], [2.116, 1.595, 14.313], [-2.226, 7.827, 14.33], [2.306, 7.82, 14.356], [1.603, 4.756, 15.33], [-1.782, 4.684, 15.415], [5.096, 4.123, 15.647], [-5.267, 4.271, 15.645], [-0.051, 10.291, 16.038], [-0.021, 1.608, 17.293], [5.256, 7.866, 17.361], [-5.272, 7.924, 17.388], [-1.73, 7.825, 17.532], [1.709, 7.845, 17.512], [0.005, 4.889, 18.414], [-6.898, 5.165, 18.505], [6.875, 5.107, 18.531], [3.466, 5.046, 18.454], [-3.482, 5.009, 18.468], [-1.758, 2.709, 20.318], [3.457, 8.929, 20.341], [1.736, 2.703, 20.369], [-3.478, 8.919, 20.426], [0.01, 8.992, 20.485], [-1.742, 6.184, 21.109], [-5.23, 6.154, 21.188], [1.684, 6.201, 21.112], [5.17, 6.201, 21.111], [-0.003, 0.007, 21.126], [-0.05, 4.061, 23.102], [-3.475, 4.082, 23.16], [3.43, 4.053, 23.065], [-1.776, 10.203, 23.134], [1.782, 10.208, 23.197], [-0.008, 7.511, 23.872], [-3.496, 7.51, 23.835], [3.482, 7.527, 23.815], [-1.763, 1.339, 23.775], [1.717, 1.349, 23.865]]}}, {"contact_face": "(0001)", "contact_strains_percent": [0.5, -1.4], "area_angstrom2": 107.2, "formula": "Al24Ga28Sb54Tl60", "electron_barrier_eV": 0.6, "hole_barrier_eV": 0.24, "interface_energy_J_per_m2": 0.57, "k_mesh": [4, 2, 1], "largest_force_eV_per_angstrom": 0.041, "relaxation_settled": true, "thickest_mixed_layer_angstrom": 0.8, "contact_atoms": 60, "contact_atoms_over_3.6_angstrom_from_the_semiconductors": 38, "structure_from_the_learned_potential": {"lattice_angstrom": [[0.0, 6.152, 0.0], [-17.433, 0.0, 0.0], [8.776, -2.363, 46.358]], "species": ["Tl", "Tl", "Tl", "Tl", "Tl", "Tl", "Tl", "Tl", "Tl", "Tl", "Tl", "Tl", "Tl", "Tl", "Tl", "Tl", "Tl", "Sb", "Tl", "Tl", "Tl", "Ga", "Sb", "Sb", "Sb", "Sb", "Ga", "Ga", "Ga", "Sb", "Al", "Sb", "Al", "Sb", "Al", "Al", "Sb", "Ga", "Sb", "Ga", "Sb", "Ga", "Sb", "Sb", "Ga", "Sb", "Al", "Sb", "Al", "Sb", "Al", "Sb", "Al", "Ga", "Sb", "Ga", "Sb", "Ga", "Sb", "Ga", "Sb", "Sb", "Al", "Sb", "Al", "Sb", "Al", "Sb", "Al", "Ga", "Sb", "Ga", "Sb", "Ga", "Sb", "Ga", "Sb", "Sb", "Al", "Sb", "Al", "Sb", "Al", "Sb", "Al", "Ga", "Sb", "Ga", "Sb", "Ga", "Sb", "Ga", "Sb", "Sb", "Sb", "Sb", "Al", "Sb", "Al", "Al", "Al", "Ga", "Ga", "Sb", "Ga", "Ga", "Sb", "Sb", "Sb", "Sb", "Al", "Sb", "Al", "Sb", "Al", "Al", "Sb", "Ga", "Ga", "Ga", "Sb", "Sb", "Sb", "Sb", "Ga", "Tl", "Tl", "Tl", "Sb", "Tl", "Tl", "Tl", "Tl", "Tl", "Tl", "Tl", "Tl", "Tl", "Tl", "Tl", "Tl", "Tl", "Tl", "Tl", "Tl", "Tl", "Tl", "Tl", "Tl", "Tl", "Tl", "Tl", "Tl", "Tl", "Tl", "Tl", "Tl", "Tl", "Tl", "Tl", "Tl", "Tl", "Tl", "Tl", "Tl", "Tl"], "cartesian_positions_angstrom": [[-12.732, 1.491, -18.211], [-9.255, 1.555, -18.349], [-5.766, 1.321, -18.1], [-11.003, 4.452, -18.825], [-16.185, 0.782, -17.625], [-2.32, 1.14, -17.684], [-0.876, 4.229, -17.061], [-7.721, 4.596, -17.612], [-14.402, 4.192, -17.159], [-4.279, 4.367, -17.261], [-11.098, 5.77, -15.954], [-7.506, 1.604, -15.275], [-14.059, 1.304, -15.042], [-0.307, 1.558, -14.85], [-4.035, 1.415, -14.901], [-10.695, 2.625, -15.106], [-16.271, 4.51, -14.265], [-8.55, 4.855, -14.365], [-5.543, 4.274, -13.962], [-2.216, 4.508, -13.782], [-13.087, 4.25, -13.712], [0.012, 6.135, -12.053], [-2.18, 1.629, -12.064], [-6.509, 1.643, -12.1], [-15.275, 1.676, -12.074], [-10.908, 1.63, -12.113], [-8.72, 0.066, -12.022], [-4.378, 0.024, -11.941], [-13.086, 0.157, -11.768], [-0.003, 4.644, -9.82], [-2.164, 3.082, -9.804], [-8.702, 4.64, -9.849], [-6.533, 3.077, -9.844], [-4.347, 4.61, -9.787], [-10.871, 3.078, -9.865], [-15.267, 3.102, -9.805], [-13.066, 4.611, -9.734], [-0.0, 6.156, -7.622], [-2.176, 1.539, -7.629], [-8.715, 6.147, -7.642], [-6.542, 1.551, -7.646], [-4.365, 6.166, -7.618], [-15.256, 1.545, -7.634], [-10.878, 1.563, -7.652], [-13.061, 0.036, -7.59], [-13.075, 4.62, -5.448], [-15.254, 3.076, -5.448], [-8.716, 4.62, -5.448], [-10.896, 3.076, -5.448], [-4.358, 4.62, -5.448], [-6.537, 3.076, -5.448], [0.0, 4.62, -5.448], [-2.179, 3.076, -5.448], [-13.075, 0.0, -3.269], [-15.254, 1.532, -3.269], [-8.716, 0.0, -3.269], [-10.896, 1.532, -3.269], [-4.358, 0.0, -3.269], [-6.537, 1.532, -3.269], [0.0, 0.0, -3.269], [-2.179, 1.532, -3.269], [-13.075, 4.62, -1.09], [-15.254, 3.076, -1.09], [-8.716, 4.62, -1.09], [-10.896, 3.076, -1.09], [-4.358, 4.62, -1.09], [-6.537, 3.076, -1.09], [0.0, 4.62, -1.09], [-2.179, 3.076, -1.09], [-13.075, 0.0, 1.09], [-15.254, 1.532, 1.09], [-8.716, 0.0, 1.09], [-10.896, 1.532, 1.09], [-4.358, 0.0, 1.09], [-6.537, 1.532, 1.09], [0.0, 0.0, 1.09], [-2.179, 1.532, 1.09], [-13.075, 4.62, 3.269], [-15.254, 3.076, 3.269], [-8.716, 4.62, 3.269], [-10.896, 3.076, 3.269], [-4.358, 4.62, 3.269], [-6.537, 3.076, 3.269], [0.0, 4.62, 3.269], [-2.179, 3.076, 3.269], [-13.075, 0.0, 5.448], [-15.254, 1.532, 5.448], [-8.716, 0.0, 5.448], [-10.896, 1.532, 5.448], [-4.358, 0.0, 5.448], [-6.537, 1.532, 5.448], [0.0, 0.0, 5.448], [-2.179, 1.532, 5.448], [-8.722, 4.606, 7.614], [-0.002, 4.604, 7.616], [-4.362, 4.613, 7.623], [-6.54, 3.07, 7.63], [-13.074, 4.611, 7.631], [-10.902, 3.065, 7.636], [-15.252, 3.072, 7.626], [-2.186, 3.07, 7.626], [-8.724, 0.008, 9.772], [0.0, 6.154, 9.78], [-6.543, 1.543, 9.82], [-4.372, 6.142, 9.804], [-13.073, 6.134, 9.822], [-10.907, 1.538, 9.833], [-15.245, 1.53, 9.808], [-2.187, 1.526, 9.804], [-8.735, 4.599, 11.934], [-10.921, 3.071, 12.028], [0.009, 4.584, 11.94], [-6.547, 3.061, 12.026], [-4.363, 4.604, 11.982], [-15.232, 3.068, 11.989], [-2.184, 3.064, 11.982], [-13.076, 4.637, 12.04], [-8.766, 0.136, 13.972], [-0.016, 0.028, 14.057], [-4.402, 0.041, 14.118], [-6.572, 1.593, 14.257], [-10.91, 1.689, 14.332], [-2.18, 1.605, 14.219], [-15.251, 1.621, 14.251], [-13.048, 6.142, 14.278], [-8.995, 4.363, 16.03], [-15.325, 4.509, 15.995], [-1.275, 4.267, 15.999], [-4.282, 4.817, 16.446], [-12.08, 4.731, 16.714], [-6.517, 2.744, 17.135], [-17.198, 1.389, 16.964], [-13.41, 1.698, 17.12], [-9.819, 1.41, 17.428], [-3.358, 1.607, 17.304], [-6.737, 5.941, 18.107], [0.098, 4.314, 19.124], [-10.542, 3.935, 19.691], [-13.993, 4.074, 19.632], [-3.411, 4.492, 19.591], [-7.268, 3.766, 20.469], [-15.464, 0.959, 19.77], [-1.497, 1.408, 19.97], [-12.066, 0.819, 20.074], [-4.973, 1.383, 20.441], [-8.714, 0.693, 20.683], [-10.078, 2.387, 23.157], [-8.184, 5.28, 23.534], [-13.403, 2.434, 22.668], [-11.584, 5.435, 22.971], [0.69, 2.485, 22.345], [-15.012, 5.508, 22.668], [-2.866, 2.112, 22.88], [-1.084, 5.247, 22.263], [-6.664, 2.049, 23.276], [-4.812, 5.017, 22.671], [-9.402, 3.759, 26.11], [-7.716, 0.886, 26.518], [-12.801, 3.845, 25.701], [-11.18, 0.813, 26.065], [1.118, 3.97, 25.394], [-14.554, 0.97, 25.652], [-2.406, 4.366, 25.198], [-0.425, 0.968, 25.054], [-5.873, 3.95, 25.836], [-4.45, 0.951, 25.44]]}, "structure_relaxed_in_r2scan": {"lattice_angstrom": [[0.0, 6.152, 0.0], [-17.433, 0.0, 0.0], [9.198, -2.08, 46.212]], "species": ["Tl", "Tl", "Tl", "Tl", "Tl", "Tl", "Tl", "Tl", "Tl", "Tl", "Tl", "Tl", "Tl", "Tl", "Tl", "Tl", "Tl", "Sb", "Tl", "Tl", "Tl", "Ga", "Sb", "Sb", "Sb", "Sb", "Ga", "Ga", "Ga", "Sb", "Al", "Sb", "Al", "Sb", "Al", "Al", "Sb", "Ga", "Sb", "Ga", "Sb", "Ga", "Sb", "Sb", "Ga", "Sb", "Al", "Sb", "Al", "Sb", "Al", "Sb", "Al", "Ga", "Sb", "Ga", "Sb", "Ga", "Sb", "Ga", "Sb", "Sb", "Al", "Sb", "Al", "Sb", "Al", "Sb", "Al", "Ga", "Sb", "Ga", "Sb", "Ga", "Sb", "Ga", "Sb", "Sb", "Al", "Sb", "Al", "Sb", "Al", "Sb", "Al", "Ga", "Sb", "Ga", "Sb", "Ga", "Sb", "Ga", "Sb", "Sb", "Sb", "Sb", "Al", "Sb", "Al", "Al", "Al", "Ga", "Ga", "Sb", "Ga", "Ga", "Sb", "Sb", "Sb", "Sb", "Al", "Sb", "Al", "Sb", "Al", "Al", "Sb", "Ga", "Ga", "Ga", "Sb", "Sb", "Sb", "Sb", "Ga", "Tl", "Tl", "Tl", "Sb", "Tl", "Tl", "Tl", "Tl", "Tl", "Tl", "Tl", "Tl", "Tl", "Tl", "Tl", "Tl", "Tl", "Tl", "Tl", "Tl", "Tl", "Tl", "Tl", "Tl", "Tl", "Tl", "Tl", "Tl", "Tl", "Tl", "Tl", "Tl", "Tl", "Tl", "Tl", "Tl", "Tl", "Tl", "Tl", "Tl", "Tl"], "cartesian_positions_angstrom": [[-12.798, 1.281, -18.174], [-9.305, 1.633, -18.362], [-5.817, 1.242, -18.273], [-11.123, 4.332, -18.91], [-16.341, 0.353, -17.325], [-2.262, 1.183, -17.968], [-1.058, 4.126, -16.782], [-7.774, 4.57, -17.623], [-14.367, 3.974, -17.144], [-4.26, 4.273, -17.697], [-11.104, 5.604, -16.027], [-7.431, 1.522, -15.339], [-13.968, 1.235, -14.955], [-0.32, 1.573, -14.781], [-3.879, 1.34, -15.11], [-10.501, 2.455, -14.976], [-16.129, 4.486, -14.069], [-8.506, 4.87, -14.386], [-5.468, 4.164, -14.137], [-2.222, 4.531, -13.627], [-12.903, 4.163, -13.679], [-0.005, 6.186, -12.014], [-2.208, 1.681, -12.087], [-6.492, 1.659, -12.134], [-15.292, 1.727, -12.058], [-10.909, 1.605, -12.041], [-8.693, 0.071, -12.027], [-4.378, -0.001, -12.002], [-13.116, 0.128, -11.827], [-0.005, 4.667, -9.789], [-2.18, 3.106, -9.79], [-8.688, 4.642, -9.854], [-6.517, 3.065, -9.849], [-4.359, 4.646, -9.783], [-10.88, 3.11, -9.829], [-15.261, 3.123, -9.771], [-13.072, 4.649, -9.725], [-0.006, 6.171, -7.605], [-2.183, 1.541, -7.628], [-8.706, 6.143, -7.646], [-6.541, 1.546, -7.642], [-4.366, 6.171, -7.61], [-15.257, 1.54, -7.623], [-10.871, 1.554, -7.645], [-13.058, 0.045, -7.58], [-13.075, 4.62, -5.448], [-15.254, 3.076, -5.448], [-8.716, 4.62, -5.448], [-10.896, 3.076, -5.448], [-4.358, 4.62, -5.448], [-6.537, 3.076, -5.448], [0.0, 4.62, -5.448], [-2.179, 3.076, -5.448], [-13.075, 0.0, -3.269], [-15.254, 1.532, -3.269], [-8.716, 0.0, -3.269], [-10.896, 1.532, -3.269], [-4.358, 0.0, -3.269], [-6.537, 1.532, -3.269], [0.0, 0.0, -3.269], [-2.179, 1.532, -3.269], [-13.075, 4.62, -1.09], [-15.254, 3.076, -1.09], [-8.716, 4.62, -1.09], [-10.896, 3.076, -1.09], [-4.358, 4.62, -1.09], [-6.537, 3.076, -1.09], [0.0, 4.62, -1.09], [-2.179, 3.076, -1.09], [-13.075, 0.0, 1.09], [-15.254, 1.532, 1.09], [-8.716, 0.0, 1.09], [-10.896, 1.532, 1.09], [-4.358, 0.0, 1.09], [-6.537, 1.532, 1.09], [0.0, 0.0, 1.09], [-2.179, 1.532, 1.09], [-13.075, 4.62, 3.269], [-15.254, 3.076, 3.269], [-8.716, 4.62, 3.269], [-10.896, 3.076, 3.269], [-4.358, 4.62, 3.269], [-6.537, 3.076, 3.269], [0.0, 4.62, 3.269], [-2.179, 3.076, 3.269], [-13.075, 0.0, 5.448], [-15.254, 1.532, 5.448], [-8.716, 0.0, 5.448], [-10.896, 1.532, 5.448], [-4.358, 0.0, 5.448], [-6.537, 1.532, 5.448], [0.0, 0.0, 5.448], [-2.179, 1.532, 5.448], [-8.727, 4.621, 7.615], [-0.004, 4.617, 7.612], [-4.37, 4.628, 7.626], [-6.544, 3.079, 7.629], [-13.081, 4.626, 7.627], [-10.909, 3.078, 7.633], [-15.255, 3.08, 7.626], [-2.19, 3.082, 7.625], [-8.737, 0.031, 9.767], [-0.004, 6.176, 9.765], [-6.552, 1.549, 9.822], [-4.376, 6.155, 9.806], [-13.079, 6.153, 9.808], [-10.919, 1.551, 9.83], [-15.251, 1.54, 9.813], [-2.195, 1.533, 9.801], [-8.757, 4.638, 11.929], [-10.929, 3.086, 12.03], [0.001, 4.624, 11.917], [-6.568, 3.101, 12.007], [-4.367, 4.623, 11.981], [-15.242, 3.095, 11.987], [-2.176, 3.073, 11.982], [-13.079, 4.676, 12.027], [-8.794, 0.148, 14.004], [-0.032, 0.003, 14.093], [-4.407, 0.062, 14.12], [-6.588, 1.61, 14.225], [-10.936, 1.739, 14.368], [-2.17, 1.616, 14.228], [-15.285, 1.658, 14.283], [-13.072, 6.161, 14.297], [-8.857, 4.245, 15.956], [-15.357, 4.508, 15.889], [-1.249, 4.174, 16.021], [-4.23, 4.816, 16.414], [-12.02, 4.526, 16.578], [-6.449, 2.6, 17.124], [-17.165, 1.384, 17.052], [-13.562, 1.61, 17.171], [-9.71, 1.248, 17.406], [-3.44, 1.533, 17.356], [-6.608, 5.735, 18.278], [-0.034, 4.342, 19.16], [-10.536, 3.713, 19.633], [-14.077, 3.892, 19.654], [-3.588, 4.493, 19.644], [-7.275, 3.74, 20.817], [-15.594, 0.772, 19.983], [-1.562, 1.478, 20.008], [-12.101, 0.573, 19.79], [-5.09, 1.438, 20.484], [-8.774, 0.477, 20.922], [-10.025, 2.636, 22.991], [-8.234, 5.37, 23.96], [-13.378, 2.293, 22.437], [-11.558, 5.429, 22.606], [0.58, 2.815, 22.127], [-14.98, 5.437, 22.715], [-3.046, 2.414, 22.798], [-1.282, 5.398, 22.159], [-6.692, 2.035, 23.517], [-4.945, 5.254, 22.835], [-9.212, 3.249, 26.196], [-7.526, 0.636, 26.86], [-12.645, 3.823, 25.404], [-11.153, 0.709, 25.506], [1.246, 4.01, 25.388], [-14.57, 1.106, 25.522], [-2.222, 4.488, 25.125], [-0.43, 1.101, 24.729], [-5.666, 3.925, 25.958], [-4.249, 0.996, 25.417]]}}, {"contact_face": "(10-10)", "contact_strains_percent": [6.7, -4.2], "area_angstrom2": 80.4, "formula": "Al18Ga21Sb41Tl38", "electron_barrier_eV": 0.6, "hole_barrier_eV": 0.24, "interface_energy_J_per_m2": 0.52, "k_mesh": [4, 4, 1], "largest_force_eV_per_angstrom": 0.054, "relaxation_settled": true, "thickest_mixed_layer_angstrom": 1.1, "contact_atoms": 38, "contact_atoms_over_3.6_angstrom_from_the_semiconductors": 25, "structure_from_the_learned_potential": {"lattice_angstrom": [[4.358, 6.152, 0.0], [-8.716, 6.152, 0.0], [-0.008, -0.485, 43.792]], "species": ["Tl", "Tl", "Tl", "Tl", "Tl", "Tl", "Tl", "Tl", "Tl", "Tl", "Tl", "Sb", "Tl", "Tl", "Tl", "Sb", "Sb", "Sb", "Ga", "Ga", "Ga", "Sb", "Al", "Al", "Sb", "Sb", "Al", "Sb", "Ga", "Sb", "Sb", "Ga", "Ga", "Sb", "Al", "Sb", "Al", "Sb", "Al", "Ga", "Sb", "Ga", "Sb", "Ga", "Sb", "Sb", "Al", "Sb", "Al", "Sb", "Al", "Ga", "Sb", "Ga", "Sb", "Ga", "Sb", "Sb", "Al", "Sb", "Al", "Sb", "Al", "Ga", "Sb", "Ga", "Sb", "Ga", "Sb", "Sb", "Sb", "Al", "Sb", "Al", "Al", "Ga", "Ga", "Sb", "Ga", "Sb", "Sb", "Sb", "Al", "Sb", "Sb", "Al", "Al", "Ga", "Ga", "Ga", "Sb", "Sb", "Sb", "Tl", "Tl", "Sb", "Tl", "Tl", "Tl", "Tl", "Tl", "Tl", "Tl", "Tl", "Tl", "Tl", "Tl", "Tl", "Tl", "Tl", "Tl", "Tl", "Tl", "Tl", "Tl", "Tl", "Tl", "Tl"], "cartesian_positions_angstrom": [[0.305, 3.266, -17.445], [-4.44, 6.135, -18.082], [-2.017, 9.314, -17.909], [-3.001, 3.279, -17.343], [-1.189, 6.17, -17.661], [-5.234, 9.389, -17.376], [-7.532, 6.153, -17.086], [2.127, 6.262, -16.854], [-0.605, 8.055, -14.972], [-4.134, 7.379, -14.902], [-0.072, 1.808, -14.511], [0.122, 5.029, -14.401], [-5.587, 10.312, -13.987], [-6.602, 4.707, -13.849], [-2.904, 4.232, -13.945], [-6.52, 7.769, -12.109], [-2.18, 1.671, -12.046], [-2.194, 7.84, -12.084], [4.314, 6.108, -11.984], [0.009, 6.258, -11.979], [-4.322, 6.151, -12.002], [0.018, 4.643, -9.841], [-6.536, 9.221, -9.84], [-2.153, 3.097, -9.807], [-4.361, 10.77, -9.773], [-4.345, 4.625, -9.807], [-2.178, 9.247, -9.812], [-6.539, 7.7, -7.642], [0.015, 6.151, -7.637], [2.185, 7.706, -7.631], [-2.167, 7.693, -7.638], [-4.357, 6.164, -7.626], [4.355, 6.168, -7.608], [-4.358, 4.62, -5.448], [-2.179, 9.228, -5.448], [-4.358, 10.772, -5.448], [2.179, 3.076, -5.448], [0.0, 4.62, -5.448], [-2.179, 3.076, -5.448], [-4.358, 6.152, -3.269], [-2.179, 7.684, -3.269], [4.358, 6.152, -3.269], [-6.537, 7.684, -3.269], [0.0, 6.152, -3.269], [2.179, 7.684, -3.269], [-4.358, 4.62, -1.09], [-2.179, 9.228, -1.09], [-4.358, 10.772, -1.09], [2.179, 3.076, -1.09], [0.0, 4.62, -1.09], [-2.179, 3.076, -1.09], [-4.358, 6.152, 1.09], [-2.179, 7.684, 1.09], [4.358, 6.152, 1.09], [-6.537, 7.684, 1.09], [0.0, 6.152, 1.09], [2.179, 7.684, 1.09], [-4.358, 4.62, 3.269], [-2.179, 9.228, 3.269], [-4.358, 10.772, 3.269], [2.179, 3.076, 3.269], [0.0, 4.62, 3.269], [-2.179, 3.076, 3.269], [-4.358, 6.152, 5.448], [-2.179, 7.684, 5.448], [4.358, 6.152, 5.448], [-6.537, 7.684, 5.448], [0.0, 6.152, 5.448], [2.179, 7.684, 5.448], [-0.003, 4.599, 7.6], [-4.359, 4.591, 7.616], [-6.532, 9.222, 7.62], [-4.364, 10.776, 7.638], [-2.197, 9.222, 7.63], [-2.18, 3.054, 7.642], [-0.018, 6.184, 9.725], [-4.36, 6.121, 9.79], [-6.527, 7.674, 9.793], [-4.354, 12.293, 9.841], [-2.203, 7.696, 9.825], [2.178, 7.689, 9.85], [-0.015, 4.589, 11.854], [-6.522, 9.247, 11.938], [-4.38, 4.599, 11.992], [-4.35, 10.774, 12.04], [-2.196, 9.196, 12.048], [-2.204, 3.044, 12.072], [0.049, 6.254, 13.905], [-4.434, 6.209, 14.126], [-8.707, 6.222, 14.183], [-6.58, 7.844, 14.187], [-2.167, 7.689, 14.298], [-2.167, 1.643, 14.377], [0.289, 3.959, 15.58], [-5.265, 4.367, 16.172], [-4.02, 11.244, 16.648], [-6.458, 7.654, 17.412], [0.073, 7.581, 17.237], [-3.34, 8.262, 17.244], [-1.025, 1.782, 17.7], [-2.288, 4.998, 17.512], [1.931, 4.755, 18.196], [-7.639, 5.581, 19.945], [-4.38, 5.91, 19.976], [-1.965, 8.716, 20.144], [-3.106, 2.88, 20.252], [0.237, 2.623, 20.828], [-0.841, 5.718, 20.489], [-5.257, 8.997, 20.681], [2.398, 6.112, 21.05], [1.28, 4.374, 23.649], [-3.116, 7.197, 22.974], [-0.936, 1.059, 23.917], [-5.347, 4.306, 22.796], [-2.04, 4.081, 23.234], [-6.452, 7.336, 23.399], [0.134, 7.474, 23.427], [-4.116, 10.364, 23.521]]}, "structure_relaxed_in_r2scan": {"lattice_angstrom": [[4.358, 6.152, 0.0], [-8.716, 6.152, 0.0], [-0.008, -0.479, 43.851]], "species": ["Tl", "Tl", "Tl", "Tl", "Tl", "Tl", "Tl", "Tl", "Tl", "Tl", "Tl", "Sb", "Tl", "Tl", "Tl", "Sb", "Sb", "Sb", "Ga", "Ga", "Ga", "Sb", "Al", "Al", "Sb", "Sb", "Al", "Sb", "Ga", "Sb", "Sb", "Ga", "Ga", "Sb", "Al", "Sb", "Al", "Sb", "Al", "Ga", "Sb", "Ga", "Sb", "Ga", "Sb", "Sb", "Al", "Sb", "Al", "Sb", "Al", "Ga", "Sb", "Ga", "Sb", "Ga", "Sb", "Sb", "Al", "Sb", "Al", "Sb", "Al", "Ga", "Sb", "Ga", "Sb", "Ga", "Sb", "Sb", "Sb", "Al", "Sb", "Al", "Al", "Ga", "Ga", "Sb", "Ga", "Sb", "Sb", "Sb", "Al", "Sb", "Sb", "Al", "Al", "Ga", "Ga", "Ga", "Sb", "Sb", "Sb", "Tl", "Tl", "Sb", "Tl", "Tl", "Tl", "Tl", "Tl", "Tl", "Tl", "Tl", "Tl", "Tl", "Tl", "Tl", "Tl", "Tl", "Tl", "Tl", "Tl", "Tl", "Tl", "Tl", "Tl", "Tl"], "cartesian_positions_angstrom": [[0.312, 3.254, -17.504], [-4.379, 6.209, -18.036], [-2.007, 9.317, -17.956], [-3.069, 3.274, -17.403], [-1.187, 6.185, -17.638], [-5.201, 9.386, -17.323], [-7.451, 6.185, -17.169], [2.159, 6.281, -16.854], [-0.594, 7.992, -14.997], [-4.212, 7.399, -14.849], [-0.094, 1.794, -14.545], [0.098, 4.992, -14.352], [-5.592, 10.395, -14.023], [-6.585, 4.598, -13.858], [-2.949, 4.233, -14.057], [-6.512, 7.743, -12.111], [-2.202, 1.686, -12.056], [-2.19, 7.816, -12.053], [4.277, 6.131, -11.958], [0.011, 6.242, -11.959], [-4.319, 6.126, -11.971], [0.026, 4.634, -9.822], [-6.53, 9.204, -9.837], [-2.152, 3.088, -9.8], [-4.357, 10.772, -9.763], [-4.342, 4.621, -9.772], [-2.177, 9.238, -9.793], [-6.538, 7.689, -7.635], [0.016, 6.145, -7.631], [2.184, 7.692, -7.626], [-2.165, 7.68, -7.625], [-4.355, 6.167, -7.612], [4.356, 6.165, -7.603], [-4.358, 4.62, -5.448], [-2.179, 9.228, -5.448], [-4.358, 10.772, -5.448], [2.179, 3.076, -5.448], [0.0, 4.62, -5.448], [-2.179, 3.076, -5.448], [-4.358, 6.152, -3.269], [-2.179, 7.684, -3.269], [4.358, 6.152, -3.269], [-6.537, 7.684, -3.269], [0.0, 6.152, -3.269], [2.179, 7.684, -3.269], [-4.358, 4.62, -1.09], [-2.179, 9.228, -1.09], [-4.358, 10.772, -1.09], [2.179, 3.076, -1.09], [0.0, 4.62, -1.09], [-2.179, 3.076, -1.09], [-4.358, 6.152, 1.09], [-2.179, 7.684, 1.09], [4.358, 6.152, 1.09], [-6.537, 7.684, 1.09], [0.0, 6.152, 1.09], [2.179, 7.684, 1.09], [-4.358, 4.62, 3.269], [-2.179, 9.228, 3.269], [-4.358, 10.772, 3.269], [2.179, 3.076, 3.269], [0.0, 4.62, 3.269], [-2.179, 3.076, 3.269], [-4.358, 6.152, 5.448], [-2.179, 7.684, 5.448], [4.358, 6.152, 5.448], [-6.537, 7.684, 5.448], [0.0, 6.152, 5.448], [2.179, 7.684, 5.448], [-0.003, 4.61, 7.596], [-4.364, 4.602, 7.61], [-6.534, 9.223, 7.622], [-4.367, 10.783, 7.633], [-2.199, 9.225, 7.63], [-2.182, 3.062, 7.638], [-0.016, 6.191, 9.718], [-4.365, 6.116, 9.79], [-6.528, 7.666, 9.785], [-4.353, 12.291, 9.834], [-2.206, 7.681, 9.813], [2.184, 7.683, 9.835], [-0.011, 4.606, 11.835], [-6.525, 9.249, 11.921], [-4.39, 4.595, 11.976], [-4.348, 10.769, 12.021], [-2.203, 9.176, 12.032], [-2.202, 3.057, 12.04], [0.046, 6.29, 13.875], [-4.451, 6.198, 14.116], [-8.71, 6.209, 14.176], [-6.595, 7.84, 14.155], [-2.19, 7.67, 14.279], [-2.158, 1.642, 14.326], [0.243, 3.972, 15.557], [-5.214, 4.373, 16.178], [-3.968, 11.282, 16.65], [-6.418, 7.662, 17.37], [0.078, 7.67, 17.365], [-3.268, 8.235, 17.21], [-1.048, 1.744, 17.648], [-2.252, 4.882, 17.676], [1.844, 4.833, 18.166], [-7.625, 5.718, 20.171], [-4.407, 5.864, 19.874], [-2.016, 8.859, 20.105], [-3.111, 2.8, 20.45], [0.221, 2.71, 20.758], [-0.882, 5.847, 20.54], [-5.268, 8.932, 20.582], [2.396, 6.007, 21.038], [1.3, 4.294, 23.696], [-3.103, 7.255, 22.928], [-0.933, 1.061, 23.888], [-5.284, 4.313, 22.862], [-2.033, 4.151, 23.302], [-6.389, 7.349, 23.402], [0.092, 7.361, 23.515], [-4.113, 10.342, 23.579]]}}], "notes_on_the_results": {"notes": ["in cell 2 the thin contact has sheared, changed its structure or lost its order, as most atoms in its middle have left its crystal's sites, and the interface energy includes what that gained"]}, "run_times": ["structure search with the learned potential PET-MAD, 3 runs (118 to 166 atoms): 485 to 813 s each on 16 vCPUs (AMD EPYC, Intel Xeon).", "r²SCAN relaxation in our DFT code, 2 runs (118 to 153 atoms): 130 to 672 s each on 16 vCPUs (AMD EPYC).", "r²SCAN single point in our DFT code (153 atoms): 880 s on 60 vCPUs (AMD EPYC).", "r²SCAN relaxation in our DFT code (166 atoms): 358 s on 60 vCPUs (AMD EPYC).", "r²SCAN single point in our DFT code, 2 runs (118 to 166 atoms): 104 to 133 s each on 60 vCPUs (Intel Xeon)."]}